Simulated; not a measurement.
{"formula": "V3MoGa2C2", "space_group": "P3m1", "property": "orbital make-up of the electronic states", "method": {"name": "r²SCAN, with Löwdin's projections of the states", "program": "our DFT code", "known_error": "In our tests on 61 crystals, our DFT code and VASP agreed within 0.05 eV on a centre and 1 point on a share nine times in ten, but another choice of orbitals often changes a share by 10 to 60% of itself, and typically moves a centre by 0.1 eV, or by 0.3 for an early metal's d and 0.7 for a metal's p."}, "notes": ["Our DFT code projects the states on free atoms' orbitals, made orthogonal by Löwdin's method, and our own script averages over energy, so counts and shares are approximate.", "A shell's centre is the mean energy of the middle 80% of its filled states, over all its element's atoms, and its marks are the means around their 10% and 90% points. Its count includes its share of the bonds, so a formally empty shell has one too.", "Energies are from the Fermi level, and states are counted down to −17 eV. A shell may have gaps between its marks, so its centre is a mean and needn't be a level. Weight in a distant band can pull a mark far out, and the centre too.", "Densities of states are of both spins, and are converged to about 5%, except beside narrow peaks and in dips. Those at the Fermi level are averaged over about 0.1 eV, so beside a steep edge they take in its tail.", "The rest of the states lies in shells that aren't named, such as most elements' outer s, or in no orbital, as between the atoms. Most metals' empty p shells aren't projected on, so their neighbours' counts and shares take in part of that weight."], "caution": "The crystal's structure or ground state is in some doubt; see the notes after the results.", "structure": {"cell": {"a": 2.955, "c": 12.846}, "sites": [["V", "1a", 0, 0, 0], ["V", "1a", 0, 0, 0.3232], ["V", "1b", "1/3", "2/3", 0.4919], ["Mo", "1b", "1/3", "2/3", 0.8211], ["Ga", "1a", 0, 0, 0.6533], ["Ga", "1b", "1/3", "2/3", 0.1614], ["C", "1c", "2/3", "1/3", 0.4075], ["C", "1c", "2/3", "1/3", 0.9174]], "relaxed_in": "r²SCAN", "starting_structure": "a calculated one from the Open Quantum Materials Database"}, "values": {"filled_shells": {"V 3d": {"electrons_per_atom": 3.9, "centre_eV": -2.66, "lower_mark_eV": -6.6, "upper_mark_eV": -0.4}, "Mo 4d": {"electrons_per_atom": 5.2, "centre_eV": -3.6, "lower_mark_eV": null, "upper_mark_eV": -0.7}, "Ga 4s": {"electrons_per_atom": 1.1, "centre_eV": -6.71, "lower_mark_eV": -9.6, "upper_mark_eV": -3.3}, "Ga 4p": {"electrons_per_atom": 2.2, "centre_eV": -3.55, "lower_mark_eV": null, "upper_mark_eV": -1.4}, "C 2p": {"electrons_per_atom": 3.2, "centre_eV": -4.94, "lower_mark_eV": -6.5, "upper_mark_eV": -3.3}}, "states_at_the_fermi_level_per_eV_per_atom": 0.52, "mean_states_per_eV_per_atom_in_ranges_from_the_fermi_level": {"−1.5 to 0 eV": 0.43, "−0.3 to 0 eV": 0.61, "0 to 0.3 eV": 0.5, "0 to 1.5 eV": 0.84}, "shares_at_the_fermi_level_percent": {"V 3d": 71, "Mo 4d": 19, "Ga 4p": 5, "C 2p": 2, "the rest": 2}, "states_at_the_fermi_level_per_eV_per_atom_of_its_element": {"V 3d": 0.99, "Mo 4d": 0.8, "Ga 4s": 0.003, "Ga 4p": 0.11, "C 2p": 0.042}}, "ground_state": {"method": "r²SCAN", "program": "our DFT code", "energy_above_hull_meV_per_atom": 25, "magnetic_order": "ferromagnetic", "kind_of_order_is_decided_in_this_method": false}, "notes_on_the_results": {"notes": ["Part of Mo 4d lies far down, among the s bands, which pull its lower mark down to −8.1 eV, so that isn't given as a value.", "Part of Ga 4p lies far down, among the s bands, which pull its lower mark down to −8.2 eV, so that isn't given as a value.", "Within 1.5 eV of the Fermi level the density of states, per eV and atom and averaged over about 0.1 eV, is highest (1.33) at +1.45 eV. Within 1.5 eV of the Fermi level it is lowest (0.25) at −1.05 eV.", "The remaining notes are on the crystal's structure and ground state.", "The magnetic order is undecided, since the lowest states are too close to rank with confidence. DFT often gives a metal weak moments that the real one lacks, so this one's may not be real."]}, "run_times": {"this_property": ["Our DFT code, r²SCAN single point with density of states, 2 runs (8 atoms, 3,380-point k-mesh for the density of states, spin-polarised): 52 s (588 k-points) and 1.7 min (2,205 k-points) on 16 vCPUs (AMD EPYC)."]}}